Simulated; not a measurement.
{"subject": "Diffusion of one Sn adatom on Mg(0001)", "series": ["Adatoms on Mg(0001), in which the adatom changes", "Sn adatoms on metals' close-packed faces, in which the substrate's metal changes"], "substrate": "The cell has Mg₆₄ and one adatom, in 12.71 × 12.71 Å at 60°, and is 23.2 Å high. It was cut from the hcp crystal (a = 3.177 Å in r²SCAN+rVV10, and r²SCAN+rVV10's c/a of 1.618), with close-packed rows along x, and its lowest 32 atoms are held. The clean slab was relaxed in each semilocal method, also from one random shake, which found nothing lower by over 0.02 eV. No other reconstruction was tried, whatever the real face does.", "method": {"r²SCAN+rVV10": "Plane-wave PAW in the DFT code, with a cutoff of 450 eV (the middle of a smooth one), 3 × 3 k-points centred on Γ, Gaussian smearing of 0.15 eV extrapolated to zero, and a dipole correction. Sites and saddles were run without spin, unless a test of each found a lower magnetic state. Each site and saddle is converged to 0.03 eV/Å on DFT's own forces, and each saddle's DFT curvature along its path is negative or nearly zero, unless a doubt says otherwise. Forces had an SCF tolerance of 1e-6 eV an atom, which is looser than the default. Each energy had the default, and the program's search for lower electronic states.", "PBEsol": "Converged in the same way at its own lattice constant (-0.0%), with a cutoff of 420 eV. Its points began at r²SCAN+rVV10's, and it had no search of its own for other sites or paths.", "RPBE": "Converged in the same way at its own lattice constant (+1.7%), with a cutoff of 420 eV. Its points began at r²SCAN+rVV10's, and it had no search of its own for other sites or paths.", "search": "The learned potential PET-MAD-S v1.6.0, corrected to this case's 10 r²SCAN+rVV10 points, proposed the structures. From 6 unlike places it found 2 sites and traced 3 paths between sites, and 2 exchanges with one surface atom, of which DFT followed the lowest if it came within about 0.6 eV of the hops. Every energy here is DFT's, but which sites a saddle joins, and the stability of each point in other directions, rest on that corrected potential. An exchange that DFT didn't follow can still end far below the adatom's lowest site.", "left_out": "The energies have no zero-point or thermal part, and no spin–orbit coupling. The cell is neutral, and the surface has no defects but those named."}, "known_errors": ["Against 87 measured barriers on flat faces, mostly of metals, r²SCAN+rVV10's median error is 26% (0.08 eV), more often too high than too low, which misses our mark of 20%. Between cases that share an adatom or a substrate and differ by over 0.1 eV, it has the right order in 169 of 186 pairs, with a mean error of 47% of the mean difference. The measurements have errors too, and those of different laboratories sometimes differ severalfold. On the 67 that all three have, the median errors are 25% in r²SCAN+rVV10, 26% in PBEsol and 19% in RPBE.", "Against 26 measured adsorption energies of metal atoms, nearly all on metals, r²SCAN+rVV10's median error is 26% (0.53 eV; always guessing the measured median gives 15%), and it binds too strongly in 21. That misses our mark of 10%.", "A harder search from other starts, begun on another potential, was made for 24 random cases of this sort. It changed none of 31 barriers by over 0.03 eV, and 2 more had a value in only one of the searches. Rearranged structures are only met by chance, and it met one over 0.1 eV below the usual search's lowest in 1 of those cases. In one its lowest site was 1.6 eV (20%) higher.", "In 15 random cases on flat metals, two more layers with a finer k-mesh and more vacuum changed barriers by a mean of 0.01 eV (2% of their mean size) and at most 0.03 eV, and adsorption energies by a mean of 0.04 eV (1% or less of their mean size) and at most 0.14 eV. In 1 case the larger cell gave no barrier. In one more the two cells' lowest sites were unlike structures, 2.8 eV apart.", "In 11 random cases on flat metals, a wider cell changed barriers by a mean of 0.01 eV (3% of their mean size) and at most 0.07 eV, and adsorption energies by a mean of 0.04 eV (1% of their mean size) and at most 0.11 eV. In one more the two cells' lowest sites were unlike structures, 1.1 eV apart."], "meanings": "An adsorption energy is from the clean slab and the free atom, and is negative where the atom binds. A barrier for hopping is the highest saddle on the lowest route that was found from the adatom's lowest site to a copy of it, less that site's energy. A structure counts as rearranged, and not as a site, if an atom of the slab has left its place, or if the adatom lies over 2 Å below where it would touch the slab from above (by covalent radii).", "energies_eV": {"barrier for hopping, in the easiest direction": {"r²SCAN+rVV10": 0.044, "PBEsol": 0.058, "RPBE": 0.048}, "adsorption energy": {"r²SCAN+rVV10": -2.952, "PBEsol": -3.143, "RPBE": -2.524}}, "agreement_between_methods": ["The barrier for hopping spans 0.014 eV among these 3 methods, or 28% of their mean size.", "The adsorption energy spans 0.619 eV among these 3 methods, or 22% of their mean size.", "They agree on the sign of each energy that more than one of them gives."], "rates_per_second": {"about": "At 25, 100, 250 and 400 °C, for crossing one copy of that saddle from the site that its barrier counts from, by transition-state theory with no tunnelling or recrossing. The prefactors haven't been checked against measurements, and an error of 0.1 eV in a barrier changes a rate 49-fold at 25 °C and 5.6-fold at 400 °C.", "hopping, in the easiest direction": {"prefactor": "6.2e12, 7.8e12, 1.1e13, 1.4e13 (assumed to be kT/h, so these rates may be tenfold off or more)", "note": "The barrier is under 3 kT from 25 °C in r²SCAN+rVV10, PBEsol and RPBE. The motion is then no longer by separate hops, and the rate is only a scale.", "r²SCAN+rVV10": "1.1e12, 2.0e12, 4.1e12, 6.6e12", "PBEsol": "6.5e11, 1.3e12, 3.0e12, 5.2e12", "RPBE": "9.6e11, 1.7e12, 3.8e12, 6.1e12", "fastest_over_slowest": "1.7, 1.5, 1.4, 1.3"}}, "routes_in_r²SCAN+rVV10": {"barrier for hopping, in the easiest direction": "Routes of this height span the whole plane. On the corrected potential one of them has 2 moves, of 1.7 and 1.5 Å, and advances by (-1.6, -2.8) Å."}, "sites_and_saddles_in_r²SCAN+rVV10": {"lowest site": {"place": "a bridge", "nearest_neighbours_A": "2 Mg at 2.84, 1 Mg at 3.18, 1 Mg at 3.22", "height_over_the_clean_slab's_outermost_atom_A": 2.05, "most_displaced_atom_of_the_slab": "Mg, by 0.25 Å", "adatom's_Hirshfeld_moment_muB": 0.0, "change_in_the_work_function_eV": 0.21, "atoms_around_the_adatom_A": "Sn 0.00 0.00 0.00; Mg 1.72 -0.03 -2.26; Mg -1.73 -0.02 -2.26; Mg -0.01 2.58 -1.86; Mg 0.00 -2.61 -1.89; Mg 3.20 2.72 -2.07; Mg -3.22 2.73 -2.07"}, "saddle of the hop": {"energy_over_the_lowest_site_eV": 0.044, "place": "0.2 Å from an hcp hollow (above an atom of the second layer)", "nearest_neighbours_A": "1 Mg at 2.85, 2 Mg at 2.92", "height_over_the_clean_slab's_outermost_atom_A": 2.09, "most_displaced_atom_of_the_slab": "Mg, by 0.20 Å", "adatom's_Hirshfeld_moment_muB": 0.0, "change_in_the_work_function_eV": 0.21, "adatom's_rough_share_of_the_motion_along_the_path": 0.67, "atoms_around_the_adatom_A": "Sn 0.00 0.00 0.00; Mg 1.49 -0.86 -2.27; Mg -1.79 -0.82 -2.15; Mg -0.19 1.96 -2.15; Mg -0.17 -3.50 -2.02; Mg 2.95 1.89 -2.02"}}, "clean_surface": {"work_function_eV": {"r²SCAN+rVV10": 3.96, "PBEsol": 3.86, "RPBE": 3.73}}, "free_atom": {"moment_muB": {"r²SCAN+rVV10": 2.0, "PBEsol": 2.0, "RPBE": 2.0}, "has_fractional_occupations_in": ["PBEsol"]}, "run_times": ["r²SCAN+rVV10 relaxation of a bulk metal in the DFT code (2 atoms): 15 s on 8 vCPUs (AMD EPYC).", "r²SCAN+rVV10 relaxation of a clean slab (64 atoms): 142 s on 16 vCPUs (AMD EPYC).", "search for sites and paths on the learned potential PET-MAD-S v1.6.0 (65 atoms): 84 s on 8 vCPUs (Intel Xeon).", "r²SCAN+rVV10 single points that steer the search in the DFT code, 2 runs (65 atoms): 10 to 19 s each on one H100.", "search for sites and paths on the learned potential PET-MAD-S v1.6.0, corrected to the DFT points so far, 2 runs (65 atoms): 107 to 169 s each on 8 vCPUs (AMD EPYC, Intel Xeon).", "r²SCAN+rVV10 points that settle a minimum, and its search for lower states, in the DFT code (65 atoms): 46 s on one H100.", "r²SCAN+rVV10 points that settle a saddle, and its search for lower states, in the DFT code, 2 runs (65 atoms): 32 to 33 s each on one H100.", "r²SCAN+rVV10 single point of a clean slab, with the search for lower states, in the DFT code (64 atoms): 157 s on 16 vCPUs (AMD EPYC).", "r²SCAN+rVV10 states of a free atom in the DFT code (1 atoms): 148 s on 8 vCPUs (AMD EPYC).", "r²SCAN+rVV10 single points for the adatom's vibrations in the DFT code, 2 runs (65 atoms): 17 s each on one H100.", "PBEsol relaxation of a bulk metal in the DFT code (2 atoms): 7 s on 8 vCPUs (AMD EPYC).", "PBEsol relaxation of a clean slab, 2 runs (64 atoms): 26 to 138 s each on 16 vCPUs (AMD EPYC, Intel Xeon).", "PBEsol single point of a clean slab, with the search for lower states, in the DFT code (64 atoms): 162 s on 16 vCPUs (Intel Xeon).", "PBEsol states of a free atom in the DFT code (1 atoms): 70 s on 8 vCPUs (AMD EPYC).", "PBEsol points that settle a minimum, and its search for lower states, in the DFT code (65 atoms): 24 s on one H100.", "PBEsol points that settle a saddle, and its search for lower states, in the DFT code, 2 runs (65 atoms): 23 to 31 s each on one H100.", "RPBE relaxation of a bulk metal in the DFT code (2 atoms): 7 s on 8 vCPUs (AMD EPYC).", "RPBE relaxation of a clean slab, 2 runs (64 atoms): 17 to 274 s each on 16 vCPUs (AMD EPYC, Intel Xeon).", "RPBE single point of a clean slab, with the search for lower states, in the DFT code (64 atoms): 136 s on 16 vCPUs (AMD EPYC).", "RPBE states of a free atom in the DFT code (1 atoms): 39 s on 8 vCPUs (AMD EPYC).", "RPBE points that settle a minimum, and its search for lower states, in the DFT code (65 atoms): 34 s on one H100.", "RPBE points that settle a saddle, and its search for lower states, in the DFT code, 2 runs (65 atoms): 26 to 41 s each on one H100."]}